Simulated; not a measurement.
{"formula": "Sc4CoAs", "space_group": "Pnma", "property": "relaxed structure and formation energy", "method": {"name": "r²SCAN", "program": "dft", "known_error": "On magnetic metals in our tests, it missed measured formation enthalpies by 0.08 eV per atom and volumes by 2% on average. Its competing phases and elements may have used any of our builds. Put on one zero, their energies agreed within 0.13 meV per atom in nine of ten, but about one magnetic run in fifty ended in another state."}, "notes": ["A learned potential took the relaxation's first steps, and DFT finished it. No distortion of lower symmetry was looked for, except any that an order of spins or orbitals brings, so the crystal may be unstable against one.", "The hull is built from a list of measured and predicted phases of these elements, in the same method. Most of those were relaxed by a learned potential and then loosely by DFT, which in a few left the potential's cell as it was.", "In our tests the cohesive energies of 22 transition metals missed by 0.4 eV per atom on average, and a compound carries its elements' errors in proportion.", "The states at the Fermi level are averaged over about 0.1 eV.", "A label such as Sc1 counts that element's sites, in the structure's order.", "The formation energy is relative to hcp Sc (ferromagnetic in r²SCAN, unlike the real metal; the moments lower that metal by about 40 meV per Sc atom), ferromagnetic fcc Co (lower in r²SCAN than its usual form) and black As (not its usual form).", "Our list of phases has no other structure of this formula, so none was compared.", "r²SCAN puts the magnetic metals Cr, Fe and Co too low in energy beside many of their compounds, so one that has been made can seem unstable, most of all where that element is among its competing phases. In our tests, the formation energies of CoSb, Co₂P, Zr₂Co, HfCo₂, FeGe, FeSi and Cr₃Si lay about 0.1 to 0.2 eV per atom above measured ones, but those of Pt's alloys with Cr or Fe (CrPt₃, FePt, FePt₃ and Fe₃Pt) lay about as far below.", "r²SCAN can give a metal moments that are too large, or that the real one lacks, and can choose the wrong order."], "caution": "Some of these results are doubtful; see the notes after them.", "values": {"formation_energy_eV_per_atom": -0.622, "energy_above_hull_meV_per_atom": 30, "cohesive_energy_eV_per_atom": 4.57, "band_gap_eV": 0.0, "states_at_fermi_level_per_eV_per_atom": 0.45, "unenhanced_sommerfeld_coefficient_mJ_per_K2_per_mol_of_atoms": 1.06, "density_g_per_cm3": 4.47, "volume_Å3_per_atom": 19.41, "magnetic_order": "ferromagnetic", "kind_of_order_is_decided_in_this_method": false, "net_moment_μB_per_formula_unit": 1.16, "dimensions_of_bonding": 3, "is_polar": false, "nearest_neighbours_Å": {"Sc–Co": 2.56, "Sc–As": 2.78}, "neighbours": {"Sc1": "3 Co (2 at 2.67 and 1 at 2.71 Å), 1 As at 2.78 Å and 8 Sc at 2.97 to 3.39 Å", "Sc2": "4 As (2 at 2.85 and 2 at 2.90 Å), 1 Co at 3.12 Å and 6 Sc (2 at 3.21 and 4 at 3.24 Å)", "Sc3": "3 Co (1 at 2.81 and 2 at 2.82 Å), 2 As at 3.09 Å and 8 Sc at 3.17 to 3.41 Å", "Sc4": "2 Co at 2.56 Å (97° apart), 2 As at 2.82 and 2.88 Å and 8 Sc at 2.97 to 3.41 Å", "Co": "9 Sc at 2.56 to 3.12 Å", "As": "9 Sc at 2.78 to 3.09 Å"}, "shortest_distances_of_other_pairs_Å": {"Co–Co": 3.82}, "lowest_mixture_of_other_formulas": [{"formula": "Sc7As3", "space_group": "I4/mcm", "share_of_atoms": 0.556, "formation_energy_eV_per_atom": -0.996, "structure_is_from": "the Materials Project"}, {"formula": "ScCo", "space_group": "Pm-3m", "share_of_atoms": 0.333, "formation_energy_eV_per_atom": -0.295, "structure_is_from": "the Materials Project"}, {"formula": "Sc", "share_of_atoms": 0.111}], "energy_above_that_mixture_meV_per_atom": 30}, "structure": {"cell": {"a": 7.184, "b": 3.822, "c": 16.97}, "sites": [["Sc", "4c", 0.012, 0.25, 0.0673], ["Sc", "4c", 0.0317, 0.25, 0.7821], ["Sc", "4c", 0.1372, 0.25, 0.5538], ["Sc", "4c", 0.1445, 0.25, 0.353], ["Co", "4c", 0.246, 0.25, 0.9419], ["As", "4c", 0.2662, 0.25, 0.1911]], "relaxed_in": "r²SCAN", "before_relaxation": {"source": "a calculated one from the Alexandria database", "space_group": "Pnma", "cell": {"a": 7.228, "b": 3.8, "c": 17.027}, "sites": [["Sc", "4c", 0.0107, 0.25, 0.068], ["Sc", "4c", 0.0339, 0.25, 0.7816], ["Sc", "4c", 0.1391, 0.25, 0.5542], ["Sc", "4c", 0.1426, 0.25, 0.3529], ["Co", "4c", 0.2461, 0.25, 0.9443], ["As", "4c", 0.2632, 0.25, 0.1914]]}}, "notes_on_the_results": {"notes": ["Through its 1 As, Sc1 shares corners with 8 Sc (Sc–As–Sc 65 to 138°). Through its 4 As, Sc2 shares edges with 8 Sc, and corners with 16 Sc (Sc–As–Sc 69 to 139°). Through their 2 As, Sc3 and Sc4 each share edges with 2 Sc, and corners with 12 Sc (Sc–As–Sc 65 to 142°). That count leaves out Co.", "The magnetic order is undecided, since the lowest states are too close to rank with confidence."]}, "run_times": {"relaxation_and_ground_state": ["The learned potential PET-OMat, first guess at the structure, which DFT may not use (24 atoms): 10 s on 4 vCPUs (Intel Xeon).", "r²SCAN single point (24 atoms, 20 k-points, spin-polarised): 62 s on 4 vCPUs (Intel Xeon).", "r²SCAN single point, 50 runs: from 10 s (24 atoms, 100 k-points, light settings) to 4.0 min (48 atoms, 75 k-points, spin-polarised, light settings) on 16 vCPUs, summing to 64 min.", "r²SCAN relaxation, 2 runs (24 atoms, spin-polarised): 50 s (100 k-points, 6 steps) and 1.8 min (180 k-points, 4 steps) on 16 vCPUs (AMD EPYC).", "r²SCAN single point with band energies (24 atoms, 180 k-points, bands at 126 k-points, spin-polarised): 80 s on 16 vCPUs (AMD EPYC).", "Together these used 18 vCPU-hours."]}}